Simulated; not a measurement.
{"formula": "ErCu4Ag", "space_group": "F-43m", "property": "plasma frequency and Fermi velocity", "method": {"name": "r²SCAN", "program": "Our DFT code and BoltzTraP2 26.3.1", "known_error": "In our tests on 28 metals, its plasma frequencies missed the measured ones by 13% in the median and were mostly too high, most of all in the magnets Fe and FeSn, at 1.7 and 2.6 times the measured."}, "notes": ["BoltzTraP2 interpolated the bands from 1330 irreducible k-points. The sums over the Fermi surface are at 300 K, without spin–orbit coupling. The plasma frequency is Drude's, unscreened. All electrons are taken to have one mean free path λ, which isn't calculated. Correlations that make electrons heavier are left out.", "The remaining notes are on the crystal's structure and ground state.", "Er is calculated as trivalent, with its 4f electrons held in the core, so their moment and levels are left out. Its PAW file is pslibrary's, regenerated with an added f projector that was set by agreement with VASP."], "structure": {"cell": {"a": 7.041}, "sites": [["Er", "4a", 0, 0, 0], ["Cu", "16e", 0.6241, 0.6241, 0.6241], ["Ag", "4c", 0.25, 0.25, 0.25]], "relaxed_in": "r²SCAN", "starting_structure": "a calculated one from the Materials Project"}, "values": {"plasma_frequency_eV": 3.83, "rms_fermi_velocity_1e5_m_per_s": 3.74, "resistivity_times_mean_free_path_1e-16_ohm_m2": 14.6}, "ground_state": {"method": "r²SCAN", "program": "our DFT code", "energy_above_hull_meV_per_atom": 0, "magnetic_order_without_4f_moments": "none"}, "notes_on_the_results": {"notes": ["On their own k-mesh, these sums have 0.58 states per eV and atom at the Fermi level."]}, "run_times": {"this_property": ["Our DFT code, r²SCAN single point with band energies, 7 runs (6 atoms, 8×8×8 k-mesh): from 9 s (bands at 45 k-points) to 68 s (bands at 320 k-points) on 4 vCPUs, summing to 3.0 min.", "Our DFT code, r²SCAN single point with band energies, 2 runs (6 atoms, 8×8×8 k-mesh): 7 s (bands at 511 k-points) and 14 s (bands at 1,330 k-points) on 16 vCPUs (AMD EPYC).", "BoltzTraP2, band interpolation and Boltzmann transport, 5 runs (6 atoms, 4 bands): from 10 s (45 irreducible k-points) to 30 s (1,330 irreducible k-points) on 4 vCPUs (Intel Xeon), summing to 75 s.", "Together these used 23 vCPU-minutes."]}}